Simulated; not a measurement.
{"formula": "Pb3SeS2", "space_group": "C2/c", "property": "relaxed structure and formation energy", "method": {"name": "r²SCAN+rVV10", "program": "dft"}, "notes": ["A learned potential took the relaxation's first steps, and DFT finished it. No distortion of lower symmetry was looked for, except any that an order of spins or orbitals brings, so the crystal may be unstable against one.", "The values with spin–orbit coupling rest on a further run, with no atom moved. All the others leave it out. In our tests on four compounds of Pb, formation energies lay 0.12 eV per atom below measured enthalpies on average without the coupling, and 0.03 below with it.", "The hull is built from a list of measured and predicted phases of these elements, in the same method. Most of those were relaxed by a learned potential and then loosely by DFT, which in a few left the potential's cell as it was.", "Without spin–orbit coupling, which lowers free atoms of Tl, Pb, Bi and Po, the cohesive energy is too high.", "A label such as Pb1 counts that element's sites, in the structure's order.", "The formation energy is relative to fcc Pb, trigonal Se and orthorhombic S₈.", "Our list of phases has no other structure of this formula, so none was compared.", "Its two gaps alone don't show whether spin–orbit coupling has inverted the bands.", "Without spin–orbit coupling, the gap in r²SCAN+rVV10 of a compound of Pb, Bi or Po can be far wider than the real one, as it is in PbTe and Bi₂Te₃.", "With spin–orbit coupling a gap in r²SCAN+rVV10 is usually too narrow, unless the bands are inverted, so it needn't be nearer the real one than the gap without."], "caution": "Some of these results are doubtful; see the notes after them.", "values": {"formation_energy_eV_per_atom": -0.665, "energy_above_hull_meV_per_atom": 6, "cohesive_energy_eV_per_atom": 3.69, "band_gap_eV": 0.58, "gap_is_direct": true, "least_direct_gap_eV": 0.58, "density_g_per_cm3": 7.8, "volume_Å3_per_atom": 27.13, "magnetic_order": "none", "formation_energy_with_spin_orbit_eV_per_atom": -0.549, "band_gap_with_spin_orbit_eV": 0.08, "least_direct_gap_with_spin_orbit_eV": 0.08, "dimensions_of_bonding": 3, "is_polar": false, "nearest_neighbours_Å": {"Pb–S": 2.94, "Pb–Se": 3.03}, "neighbours": {"Pb1": "4 S (2 at 2.99 and 2 at 3.00 Å) and 2 Se at 3.03 Å [PbS₄Se₂ octahedron]", "Pb2": "4 S at 2.94 to 3.02 Å and 2 Se at 3.03 and 3.07 Å [PbS₄Se₂ octahedron]", "Se": "6 Pb (4 at 3.03 and 2 at 3.07 Å)", "S1": "6 Pb (2 at 2.97, 2 at 2.99 and 2 at 3.00 Å)", "S2": "6 Pb (2 at 2.94, 2 at 2.99 and 2 at 3.02 Å)"}, "lowest_mixture_of_other_formulas": [{"formula": "PbS", "space_group": "Fm-3m", "share_of_atoms": 0.667, "formation_energy_eV_per_atom": -0.671, "structure_is_from": "the Materials Project"}, {"formula": "PbSe", "space_group": "Fm-3m", "share_of_atoms": 0.333, "formation_energy_eV_per_atom": -0.669, "structure_is_from": "the Materials Project"}], "energy_above_that_mixture_meV_per_atom": 6}, "structure": {"cell": {"a": 7.354, "b": 12.762, "c": 7.359, "beta": 109.51}, "sites": [["Pb", "4c", 0.25, 0.25, 0], ["Pb", "8f", 0.2411, 0.0866, 0.5015], ["Se", "4e", 0, 0.5805, 0.25], ["S", "4e", 0, 0.2538, 0.25], ["S", "4e", 0, 0.9154, 0.25]], "relaxed_in": "r²SCAN+rVV10", "before_relaxation": {"source": "a calculated one from the Alexandria database", "space_group": "C2/c", "cell": {"a": 7.432, "b": 12.887, "c": 7.434, "beta": 109.47}, "sites": [["Pb", "4c", 0.25, 0.25, 0], ["Pb", "8f", 0.2411, 0.0867, 0.5018], ["Se", "4e", 0, 0.5807, 0.25], ["S", "4e", 0, 0.2534, 0.25], ["S", "4e", 0, 0.9156, 0.25]]}}, "notes_on_the_results": {"notes": ["With a gap as narrow as this crystal's, r²SCAN+rVV10 can put the wrong valley lowest, as it does in Ge.", "Through its 2 Se and 4 S, each Pb shares edges with 12 Pb, and corners with 6 Pb (Pb–S/Se–Pb 177 to 179°).", "The relaxed crystal is itself among the listed phases, one from Alexandria.", "No moments survive from a start with parallel spins.", "The band gap is direct, at Γ. The valence bands are as high at the zone-boundary point k = (0, 1, 0), to within 0.01 eV. Here k is in the reciprocal axes of the conventional cell."], "on_the_method": {"known_error": "On compounds with a large volume per atom in our tests, it missed measured formation enthalpies by 0.06 eV per atom and volumes by 1.7% on average. Its competing phases and elements may have used any of our builds. Put on one zero, their energies agreed within 0.13 meV per atom in nine of ten, but about one magnetic run in fifty ended in another state."}}, "run_times": {"relaxation_and_ground_state": ["The learned potential PET-MAD, first guess at the structure, which DFT may not use (12 atoms): 12 s on 4 vCPUs (AMD EPYC).", "r²SCAN+rVV10 single point, 2 runs (12 atoms): 8 s (3×3×3 k-mesh, spin-polarised) and 16 s (36 k-points) on 4 vCPUs.", "r²SCAN+rVV10 relaxation, 2 runs (12 atoms): 8 s (5×5×5 k-mesh, 2 steps) and 11 s (4×4×4 k-mesh, 6 steps) on 16 vCPUs (AMD EPYC).", "r²SCAN+rVV10 single point with band energies, 2 runs (12 atoms, 80 k-points): 9 s (bands at 32 k-points) and 14 s (bands at 129 k-points) on 16 vCPUs (AMD EPYC).", "r²SCAN+rVV10+SOC single point with band energies, 2 runs (12 atoms, 36 k-points): 10 s (bands at 7 k-points) and 14 s (with a search for the band edges over many further k-points) on 16 vCPUs (AMD EPYC).", "Together these used 20 vCPU-minutes."]}}